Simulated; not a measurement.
{"formula": "BaIrZn3", "space_group": "Pm-3m", "property": "Bader charges", "method": {"name": "r²SCAN, with Bader's analysis of the density", "program": "our DFT code", "known_error": "In our tests on over 100 crystals, our DFT code's and VASP's mean charges of an element differed by 0.01 e in the median, and by about 0.3 e at most, in perchlorates, where our DFT code's match a calculation with all the electrons."}, "notes": ["A Bader charge is not an oxidation state: in a salt it's usually smaller, and in an alloy it also counts how the atoms share the space.", "Our own script averages the atoms' charges, and gives any maximum of the density on a bond between two like atoms of a non-metal or metalloid to those atoms.", "Electrons between the atoms, as in an electride, count as an atom's unless the density has a maximum there.", "The values leave out spin–orbit coupling."], "structure": {"cell": {"a": 4.87}, "sites": [["Ba", "1a", 0, 0, 0], ["Ir", "1b", 0.5, 0.5, 0.5], ["Zn", "3c", 0, 0.5, 0.5]], "relaxed_in": "r²SCAN", "starting_structure": "a calculated one from the Open Quantum Materials Database"}, "values": {"mean_charges_e": {"Ba": 1.32, "Ir": -1.39, "Zn": 0.03}, "mean_basin_volumes_Å3": {"Ba": 27.8, "Ir": 26.7, "Zn": 20.3}}, "ground_state": {"method": "r²SCAN", "program": "our DFT code", "energy_above_hull_meV_per_atom": 0, "magnetic_order": "none"}, "run_times": {"this_property": ["Our DFT code, r²SCAN single point with Bader charges (5 atoms, 686 k-points): 16 s on 4 vCPUs (Intel Xeon)."]}}